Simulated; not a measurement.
{"formula": "Na4Cu(P3O9)2·4H2O", "space_group": "P-1", "property": "relaxed structure and formation energy", "method": {"name": "r²SCAN", "program": "dft", "known_error": "On oxides and halides in our tests, it missed measured formation enthalpies by 0.07 eV per atom and volumes by 1% on average. Its competing phases and elements may have used one too. Put on one zero, their energies agreed within 0.13 meV per atom in nine of ten, but about one magnetic run in fifty ended in another state."}, "notes": ["The hull is built from a list of measured and predicted phases of these elements, in the same method. Most of those were relaxed by a learned potential and then loosely by DFT, which in a few left the potential's cell as it was.", "In our tests the cohesive energies of 22 transition metals missed by 0.4 eV per atom on average, and a compound carries its elements' errors in proportion.", "A label such as Na1 counts that element's sites, in the structure's order.", "The formation energy is relative to bcc Na, fcc Cu, H₂ molecules, black P (measured enthalpies usually start from red P or else from white P, which lies higher) and O₂ molecules.", "Our list of phases has no other structure of this formula, so none was compared.", "r²SCAN can choose the wrong magnetic order, or give one to a crystal that really has none."], "caution": "Some of these results are doubtful; see the notes after them.", "values": {"formation_energy_eV_per_atom": -1.915, "energy_above_hull_meV_per_atom": 25, "cohesive_energy_eV_per_atom": 4.59, "band_gap_eV": 1.67, "gap_is_direct": true, "least_direct_gap_eV": 1.67, "density_g_per_cm3": 2.62, "volume_Å3_per_atom": 10.85, "magnetic_order": "ferromagnetic", "kind_of_order_is_decided_in_this_method": false, "net_moment_μB_per_formula_unit": 1.0, "dimensions_of_bonding": 3, "is_polar": false, "nearest_neighbours_Å": {"H–O": 0.97, "P–O": 1.48, "Cu–O": 1.95, "Na–O": 2.31}, "neighbours": {"Na1": "6 O at 2.36 to 2.72 Å [1 more O at 3.04 Å]", "Na2": "6 O at 2.31 to 2.54 Å [NaO₆ octahedron, angles 76 to 109°]", "Cu": "6 O (2 at 1.95, 2 at 2.00 and 2 at 2.34 Å) [CuO₆ octahedron, uneven bonds, angles 83 to 97°]", "H1": "1 O at 0.97 Å, facing 1 O at 2.15 Å (O–H···O 164°)", "H2": "1 O at 0.97 Å, facing 1 O at 1.95 Å (O–H···O 150°)", "H3 and H4": "1 O at 0.99 Å, facing 1 O at 1.66 to 1.69 Å (O–H···O 156 to 167°)", "P1, P2 and P3": "4 O at 1.48 to 1.63 Å", "O1": "2 H at 0.97 Å (106° apart) and 2 Na at 2.37 and 2.42 Å (Na–O–Na 101°)", "O2": "1 P at 1.50 Å, 1 Cu at 2.00 Å (P–O–Cu 126°) and 1 Na at 2.72 Å", "O3": "2 H at 0.99 Å (104° apart) and 1 Cu at 1.95 Å", "O4 and O11": "1 P at 1.48 to 1.50 Å and 2 Na at 2.31 to 2.54 Å", "O5": "1 P at 1.49 Å and 3 Na (1 at 2.40, 1 at 2.43 and 1 at 2.47 Å)", "O6 and O9": "2 P at 1.61 to 1.62 Å (126 to 129° apart)", "O7": "1 P at 1.48 Å and 1 Cu at 2.34 Å (P–O–Cu 149°)", "O8": "1 P at 1.48 Å and 1 Na at 2.42 Å", "O10": "2 P at 1.62 and 1.63 Å (126° apart) and 1 Na at 2.62 Å"}, "shortest_distances_of_other_pairs_Å": {"Na–Na": 3.35}, "lowest_mixture_of_other_formulas": [{"formula": "Na2H2P2O7", "space_group": "Fddd", "share_of_atoms": 0.476, "formation_energy_eV_per_atom": -2.112, "structure_is_from": "the Materials Project"}, {"formula": "Na(H3PO4)(H2PO4)", "space_group": "P2_1/c", "share_of_atoms": 0.39, "formation_energy_eV_per_atom": -1.775, "structure_is_from": "the Materials Project"}, {"formula": "Cu2P2O7", "space_group": "C2/c", "share_of_atoms": 0.134, "formation_energy_eV_per_atom": -1.811, "structure_is_from": "the Materials Project"}], "energy_above_that_mixture_meV_per_atom": 25}, "measured": ["Measured at an unlisted temperature: a = 7.115 Å, b = 7.897 Å, c = 8.361 Å, α = 84.00°, β = 77.45° and γ = 82.15° (Durif and Averbuch-Pouchot, Zeitschrift für anorganische und allgemeine Chemie, 1984; COD 1007134). The relaxed volume is 1.8% smaller. In the measured cell, the relaxed fractional coordinates put every atom but H within 0.11 Å of its measured place, and every H within 0.31 Å. A measured place of H is often rough, above all where it was found with X-rays, which hardly see H and put it too near the atom that it is bonded to.", "Measured: volume 11.05 Å³/atom (diffraction)."], "structure": {"cell": {"a": 7.048, "b": 7.827, "c": 8.332, "alpha": 85.3, "beta": 78.18, "gamma": 82.15}, "sites": [["Na", "2i", 0.1027, 0.321, 0.589], ["Na", "2i", 0.347, 0.4214, 0.2018], ["Cu", "1a", 0, 0, 0], ["H", "2i", 0.0406, 0.5879, 0.8351], ["H", "2i", 0.0533, 0.3944, 0.8913], ["H", "2i", 0.2445, 0.7882, 0.8086], ["H", "2i", 0.2607, 0.752, 0.9921], ["P", "2i", 0.2118, 0.0155, 0.2943], ["P", "2i", 0.3429, 0.7123, 0.4883], ["P", "2i", 0.4433, 0.2096, 0.8396], ["O", "2i", 0.0127, 0.5176, 0.1743], ["O", "2i", 0.0705, 0.935, 0.2197], ["O", "2i", 0.1646, 0.7912, 0.9213], ["O", "2i", 0.1743, 0.2001, 0.3294], ["O", "2i", 0.2255, 0.5848, 0.4453], ["O", "2i", 0.2348, 0.9059, 0.4623], ["O", "2i", 0.2365, 0.1865, 0.9052], ["O", "2i", 0.3992, 0.7002, 0.651], ["O", "2i", 0.4286, 0.977, 0.184], ["O", "2i", 0.4575, 0.2807, 0.6493], ["O", "2i", 0.4599, 0.6779, 0.0736]], "relaxed_in": "r²SCAN", "before_relaxation": {"source": "a measured one from the Crystallography Open Database", "space_group": "P-1", "cell": {"a": 7.115, "b": 7.897, "c": 8.361, "alpha": 84, "beta": 77.45, "gamma": 82.15}, "sites": [["Na", "2i", 0.1016, 0.3103, 0.5958], ["Na", "2i", 0.3549, 0.4219, 0.203], ["Cu", "1a", 0, 0, 0], ["H", "2i", 0.027, 0.566, 0.821], ["H", "2i", 0.032, 0.424, 0.873], ["H", "2i", 0.22, 0.787, 0.844], ["H", "2i", 0.243, 0.758, 0.981], ["P", "2i", 0.2154, 0.0157, 0.2955], ["P", "2i", 0.3377, 0.7105, 0.4903], ["P", "2i", 0.4405, 0.2072, 0.835], ["O", "2i", 0.0209, 0.5154, 0.1758], ["O", "2i", 0.0735, 0.943, 0.2211], ["O", "2i", 0.1686, 0.7958, 0.9283], ["O", "2i", 0.1836, 0.1974, 0.3309], ["O", "2i", 0.2224, 0.5867, 0.4457], ["O", "2i", 0.234, 0.903, 0.4634], ["O", "2i", 0.2351, 0.1808, 0.8947], ["O", "2i", 0.3879, 0.6934, 0.654], ["O", "2i", 0.4296, 0.976, 0.1849], ["O", "2i", 0.4623, 0.281, 0.6448], ["O", "2i", 0.4714, 0.6815, 0.0755]]}}, "notes_on_the_results": {"notes": ["DFT reaches this structure both by itself and after a learned potential has taken the relaxation's first steps. No distortion of lower symmetry was looked for, except any that an order of spins or orbitals brings, so the crystal may be unstable against one.", "Through its 6 O, Na1 shares edges with 3 Na, and corners with 1 Cu and 6 P. Through its 6 O, Na2 shares edges with 3 Na, and corners with 5 P. Through its 6 O, Cu shares corners with 2 Na and 4 P. Through their 4 O, P1 and P3 each share corners with 3 Na, 1 Cu and 2 P (P–O–P 126 to 129°). Through its 4 O, P2 shares corners with 5 Na and 2 P (P–O–P 126 to 129°).", "The relaxed crystal is itself among the listed phases, one from the Materials Project, and the Materials Project or the COD lists a sample in its space group.", "The magnetic order is undecided, since the lowest states are too close to rank with confidence. The spins lie 7.0 Å or more apart and hardly couple, so they would be paramagnetic at all but the lowest temperatures.", "The band gap is direct, at Γ. Both edges of the gap belong to the minority spin. The conduction bands are as low at the zone-boundary point k = (0.5, 0, 0), to within 0.01 eV. Here k is in the reciprocal axes of the conventional cell.", "Without a U, the gap in r²SCAN of a compound with moments on an open d shell can be several times too narrow."]}, "run_times": {"relaxation_and_ground_state": ["The learned potential PET-MAD, first guess at the structure, which DFT may not use (41 atoms): 19 s on 4 vCPUs (AMD EPYC).", "r²SCAN single point, 19 runs: from 5 s (41 atoms, 36 k-points, light settings) to 65 s (82 atoms, 48 k-points, spin-polarised) on 16 vCPUs (AMD EPYC), summing to 6.5 min.", "r²SCAN relaxation, 2 runs (41 atoms, spin-polarised): 31 s (18 k-points, 11 steps) and 34 s (36 k-points, 9 steps) on 16 vCPUs (AMD EPYC).", "r²SCAN single point with band energies, 2 runs (41 atoms, 96 k-points, spin-polarised): 42 s (bands at 54 k-points) and 79 s (bands at 114 k-points) on 16 vCPUs (AMD EPYC).", "Together these used 2.6 vCPU-hours."]}}